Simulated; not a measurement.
{"formula": "NaBePO4", "space_group": "P2_1/c", "property": "the electronic and static permittivities, Born charges and optical vibrations at Γ", "method": {"name": "the dielectric response, starting from the crystal as relaxed in BLYP", "program": "our DFT code", "run_in": "BLYP", "as_run": ["Our DFT code calculated the response to a field and the vibrations at Γ by perturbation theory in BLYP, for the relaxed crystal."], "by_quantity": ["birefringence: BLYP, of the electrons alone, at long wavelengths; in size", "refractive index: BLYP, of the electrons alone, at long wavelengths"], "in_general": "Perturbation theory gives the electronic permittivity and, except in most magnets, the Born charges. Where it can't take the ground state's functional, another stands in. Harmonic vibrations give the ions' part. Against measurements, r²SCAN's electronic permittivity was typically 5% off (HSE06's 2%), at worst 31% high or 66% low, and the top frequency 3%. Across 120 crystals, r²SCAN's static permittivity was typically 4% off below 20, and 21% above. Our DFT code gives the electrons' response and force constants. A repeat uses VASP. Our own scripts take slopes where runs give only forces or Berry phases, impose symmetry and sum rules, find the modes, and apply Gonze and Lee's formulas."}, "notes": ["Our DFT code calculated the response to a field and the vibrations at Γ by perturbation theory in BLYP, for the relaxed crystal."], "structure": {"cell": {"a": 8.295, "b": 7.961, "c": 16.66, "beta": 119.75}, "sites": [["Na", "4e", 0.0033, -0.0076, 0.2496], ["Na", "4e", 0.2968, 0.0315, 0.0691], ["Na", "4e", 0.3581, 0.0271, 0.5866], ["Be", "4e", 0.0164, 0.1686, 0.4186], ["Be", "4e", 0.3206, 0.1685, 0.2411], ["Be", "4e", 0.3406, 0.6685, 0.4094], ["P", "4e", 0.0241, 0.7094, 0.9192], ["P", "4e", 0.3196, 0.7132, 0.7382], ["P", "4e", 0.3404, 0.2099, 0.9089], ["O", "4e", 0.0679, 0.248, 0.5208], ["O", "4e", 0.0965, 0.5257, 0.9347], ["O", "4e", 0.1202, 0.2342, 0.6847], ["O", "4e", 0.1302, 0.2263, 0.8776], ["O", "4e", 0.1922, 0.6708, 0.4477], ["O", "4e", 0.2081, 0.669, 0.1539], ["O", "4e", 0.2537, 0.7335, 0.8104], ["O", "4e", 0.2809, 0.5285, 0.7032], ["O", "4e", 0.3798, 0.0273, 0.891], ["O", "4e", 0.3926, 0.1687, 0.3523], ["O", "4e", 0.457, 0.2479, 0.5142], ["O", "4e", 0.4692, 0.2487, 0.2139]], "relaxed_in": "BLYP", "starting_structure": "a measured one from the Crystallography Open Database"}, "values": {"electronic_permittivity": 2.47, "static_permittivity": 7.5, "refractive_index": 1.572, "birefringence": 0.01, "lowest_optical_vibration_at_Γ_in_cm⁻¹": 66, "highest_vibration_at_Γ_without_the_longitudinal_shift_in_cm⁻¹": 1112, "highest_vibration_at_Γ_with_the_longitudinal_shift_in_cm⁻¹": 1121}, "notes_on_the_results": {"notes": ["Electronic permittivity ε∞, with the ions held: 2.46 along b, and from 2.48 to 2.49 in the plane of a and c, with a mean of 2.47. Well below the gap and above the vibrations, the mean gives a refractive index of 1.572, and the birefringence is 0.010.", "Born charges in e, as means over directions, with their range over an element's sites: Na +1.13 to +1.16, Be +2.00 to +2.05, P +3.38 to +3.42, O −1.67 to −1.62.", "Static permittivity, with the ions free and the cell held: 7.77 along b, and from 7.30 to 7.51 in the plane of a and c, with a mean of 7.53. Of the 5.05 that the ions add to the mean, 0.38 comes from the vibration at 111 cm⁻¹ (kinetic energy 85% Na and 12% O). The lowest vibration that adds 0.1 or more is at 67 cm⁻¹ (71% O, 15% Na and 12% P), and adds 0.18. The polar vibrations' mean frequency, weighted by what each adds and taken over inverse squares, is 144 cm⁻¹.", "Optical vibrations at Γ, without the longitudinal shift, run from 66 to 1112 cm⁻¹, and number 249. The lowest one's kinetic energy is 64% O, 17% P and 15% Na, and the highest one's 60% O and 38% P. With the field that a long polar wave brings, the highest frequency in any direction is 1121 cm⁻¹."]}, "run_times": {"this_calculation": ["Our DFT code, BLYP DFPT Γ-point phonons, permittivity and Born charges with their ground state (84 atoms, 12 k-points, further k-points of its own for the field's response): 4.8 min on 16 vCPUs (AMD EPYC)."]}}